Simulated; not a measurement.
{"material": "amorphous Ni₆₁Au₂₂B₁₇", "nominal_atomic_percent": {"Au": 22.0, "B": 17.0, "Ni": 61.0}, "how_its_cells_were_made": "The learned potential PET-MAD-S 1.6 cooled 6 melts of about 100 atoms (starting temperature 3600 to 4000 K) at 98 to 110 K/ps, with its pressure corrected to DFT's, to 45% of their starting temperature, and then to 300 K in a few ps. VASP, in r²SCAN at one k-point, without spin, then relaxed each glass's atoms and volume at 0 K. So fast a quench leaves more disorder than a real glass has, and the composition may really crystallise or unmix.", "caution": "Some of these results are doubtful; see the notes after them.", "cell": "Number 6 of 6. One cell's values scatter about the glass's.", "atoms_in_the_cell": {"Au": 23, "B": 17, "Ni": 62}, "structure": {"method": "A learned potential's quench, relaxed in r²SCAN by VASP.", "cubic_cell_side_angstrom": 10.588, "positions_angstrom": {"Au": [[10.25, 4.55, 7.32], [1.86, 6.93, 6.51], [0.49, 3.28, 4.28], [10.02, 5.15, 10.21], [5.85, 4.25, 1.87], [2.37, 0.69, 8.83], [3.6, 10.37, 0.54], [2.35, 5.86, 9.45], [2.19, 5.55, 4.09], [3.72, 2.88, 0.39], [5.3, 3.15, 4.35], [2.99, 3.39, 8.02], [4.17, 5.3, 5.91], [9.27, 4.47, 2.4], [5.19, 4.79, 8.63], [6.09, 1.5, 1.31], [3.47, 5.43, 1.7], [10.22, 5.95, 4.96], [5.16, 1.21, 9.25], [1.17, 3.76, 1.34], [0.62, 2.86, 9.24], [7.62, 3.51, 10.52], [0.73, 1.67, 6.53]], "B": [[7.13, 10.07, 0.8], [1.18, 8.24, 1.77], [2.81, 8.95, 7.05], [5.16, 6.96, 4.36], [7.39, 0.23, 5.57], [4.71, 7.96, 1.19], [10.15, 0.39, 0.85], [4.18, 1.3, 4.95], [8.2, 3.58, 6.99], [0.32, 8.9, 9.17], [7.72, 6.63, 2.73], [2.1, 1.58, 2.42], [8.7, 7.66, 0.86], [8.56, 0.12, 8.46], [9.79, 8.49, 4.0], [7.9, 5.72, 5.6], [5.74, 8.42, 7.34]], "Ni": [[3.1, 0.44, 6.4], [2.92, 3.25, 3.13], [1.09, 9.64, 0.27], [2.96, 2.94, 5.53], [0.17, 1.17, 2.67], [8.13, 7.42, 4.51], [6.44, 7.05, 8.61], [2.8, 7.78, 0.72], [0.19, 10.24, 4.56], [9.21, 0.14, 6.49], [6.12, 8.72, 4.24], [5.54, 9.59, 2.03], [4.94, 2.12, 6.76], [4.09, 10.05, 4.09], [7.9, 5.03, 8.49], [6.27, 6.89, 6.06], [5.46, 10.45, 5.93], [6.98, 0.67, 7.52], [2.29, 8.48, 8.96], [8.64, 3.94, 5.03], [9.62, 7.06, 2.52], [6.77, 5.39, 4.02], [7.6, 2.71, 3.13], [6.57, 4.46, 6.37], [0.93, 9.68, 7.3], [8.38, 0.56, 2.0], [6.72, 8.15, 0.34], [8.57, 6.81, 7.07], [7.8, 8.7, 2.35], [2.05, 9.91, 2.63], [1.43, 1.32, 0.62], [4.29, 8.23, 5.72], [10.2, 9.41, 2.25], [9.25, 8.94, 8.13], [9.07, 2.1, 7.99], [2.14, 1.08, 4.3], [1.11, 6.25, 1.8], [8.92, 9.48, 0.04], [8.55, 7.19, 9.53], [8.44, 9.88, 4.24], [2.18, 9.2, 5.18], [4.12, 7.18, 7.87], [9.13, 1.52, 4.44], [4.4, 9.72, 7.94], [10.11, 8.38, 5.93], [7.44, 8.98, 6.45], [3.7, 7.84, 3.17], [5.2, 6.27, 0.08], [1.05, 7.87, 3.7], [0.14, 7.06, 8.36], [5.8, 6.89, 2.44], [6.81, 2.88, 8.21], [9.67, 2.27, 0.67], [7.64, 5.96, 0.89], [10.34, 0.36, 9.29], [7.26, 2.19, 5.77], [0.01, 7.57, 0.18], [7.82, 0.97, 10.03], [6.88, 9.4, 8.94], [4.03, 1.25, 2.69], [6.42, 0.68, 3.84], [4.69, 8.41, 9.84]]}}, "density": {"method": "The volume that VASP's r²SCAN gave after the learned potential's quench.", "known_error": "Against 31 measured amorphous metals it was 3% high on average, and its root-mean-square error in a change was 9%.", "g_per_cm3": 11.7}, "resistivity": {"method": "Calculated by the Kubo–Greenwood formula, in r²SCAN without spin, by our plane-wave PAW DFT code, at 500 eV on a shifted 3×3×3 mesh. The formula's delta function is broadened to a half-width of 0.1 eV at 1/e of its height. The conductivity is averaged over the axes. The structure is VASP's relaxed one, with no thermal motion, so the temperature enters only by the Fermi function. Spin–orbit coupling, localisation beyond the cell, and a real sample's impurities, voids and surfaces are left out.", "known_error": "It narrowly missed our bar on 93 measured amorphous metals with under 40% of Mn, Fe and Co. It was about 10% low on average, and the root-mean-square error of the logarithm was 26% (32% among films), against 53% for one constant. By a split made afterwards, the 71 that are based on transition metals give 21% against 28%, with 83% of clearly different pairs in the right order, where our bar is 85%. All ten that measure over 300 µΩ cm came out at 0.4 to 0.7 of that. Only one of the 93 held nitrogen, and none was a boride or phosphide of an early transition metal.", "cautions": ["Some of these results are doubtful; see the notes after them."], "at_300_k_microohm_cm": 83.0, "at_other_broadenings_microohm_cm": {"0.05 eV": 77.6, "0.2 eV": 102.0, "0.4 eV": 128.0}, "notes_on_the_results": {"cautions": ["In this cell, the program found no broadening at which the conductivity is level at 300 K.", "Halving or doubling the broadening changes it by over a fifth, so it isn't converged.", "Among the 16 checked alloys that were calculated at under 100 µΩ cm, one constant did nearly as well as this method (27% against 24%), and so good a conductor can need a larger cell."]}}, "density_of_states": {"method": "Our sums over the same levels, in r²SCAN without spin, by our plane-wave PAW DFT code, each broadened by exp(−x²/s²) with s = 0.15 eV, and counting both spins.", "known_error": "It wasn't checked against measurements. A measured Sommerfeld coefficient is larger than the bare one, by the electrons' coupling to vibrations and spins.", "at_the_fermi_level_per_ev_and_atom": 0.69}, "notes_on_the_results": {"caution": ["Some or all of this alloy's cells have partly unmixed, into domains about as wide as a cell. So the values can depend on the cell's size, and needn't be a uniform glass's."]}, "run_times": ["r²SCAN ground state and Kubo–Greenwood sums in our DFT code (102 atoms): 252 s on 16 vCPUs (AMD EPYC)."]}